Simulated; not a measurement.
{"formula": "ScZr5Ru6", "space_group": "Cmmm", "property": "electric field gradients and quadrupole couplings", "method": {"name": "r²SCAN", "program": "dft", "known_error": "In our tests on 74 crystals, 83 quadrupole couplings of various elements lay typically 10% from the measured ones, and within 25% four times in five, though small ones can be far off."}, "caution": "Some of these results are doubtful; see the notes after them.", "structure": {"cell": {"a": 4.597, "b": 13.787, "c": 6.497}, "sites": [["Sc", "2a", 0, 0, 0], ["Zr", "2d", 0, 0, 0.5], ["Zr", "4i", 0, 0.3353, 0], ["Zr", "4j", 0, 0.3337, 0.5], ["Ru", "4l", 0, 0.5, 0.2519], ["Ru", "8n", 0, 0.1675, 0.2503]], "relaxed_in": "r²SCAN", "starting_structure": "a calculated one from the Alexandria database"}, "values": {"sites": null}, "ground_state": {"method": "r²SCAN", "program": "dft", "energy_above_hull_meV_per_atom": 0, "magnetic_order": "none"}, "notes_on_the_results": {"notes": ["The gradients are for atoms at rest. Vzz is the tensor's principal value of largest size, in 10²¹ V/m², and η its asymmetry. C_Q is the size of eQVzz/h, for ⁴⁵Sc, which has spin 7/2 and Q = −220 mb (Stone, IAEA, INDC(NDS)-0833, 2021). A site's number counts its element's sites in the structure's order. None is given as a value, since a gradient at Sc didn't settle.", "The gradient at Sc didn't settle, since its Vzz of about +0.09 changes by 0.04 on a coarser mesh of k-points.", "Vzz at other sites: Zr1 −0.71, Zr2 −0.34, Zr3 +0.32, Ru1 +1.11, Ru2 −0.57. Vzz at Zr2 and Zr3 is unsure, since it changes much with the k-points.", "At another element's site that isn't called unsure, a coarser mesh of k-points may change the gradient by up to a quarter, or by 0.04 × 10²¹ V/m² where it is small."]}, "run_times": {"this_property": ["r²SCAN single point with electric field gradients (12 atoms, 900 k-points): 18 s on 16 vCPUs (AMD EPYC).", "r²SCAN single point with electric field gradients (12 atoms, 432 k-points): 40 s on 4 vCPUs (AMD EPYC).", "Together these used 7.5 vCPU-minutes."]}}